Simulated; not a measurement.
{"formula": "Ba2YMnS5", "space_group": "Cmc2_1", "property": "magnetic ground state among collinear orders", "method": {"name": "r²SCAN+rVV10", "program": "dft", "known_error": "On insulators without a U in our tests, it told rightly whether a magnet has a net moment or is an antiferromagnet in 124 of 135, missed measured ordered moments by 0.4 μB on average, and gave an order to 9 of 22 that really have none. Its competing phases and elements may have used one too. Put on one zero, their energies agreed within 0.13 meV per atom in nine of ten, but about one magnetic run in fifty ended in another state."}, "notes": ["The moments are spins alone, and a site's is that within a sphere whose radius is about 0.4 of its atom's shortest bond.", "A label such as S5 counts that element's sites, in the structure's order."], "caution": "Some of these results are doubtful; see the notes after them.", "values": {"magnetic_order": "antiferromagnetic", "kind_of_order_is_decided_in_this_method": true, "net_moment_μB_per_formula_unit": 0.0, "site_moments_μB": {"Mn": [3.46, -3.46], "S5": [0.07, -0.07]}, "list_of_orders": [{"order": "the ground state's order (spins opposed in all of the Mn–Mn pairs at 4.13 Å, all at 6.65 Å and half at 9.10 Å)", "energy_meV_per_magnetic_atom": -1.7}, {"order": "parallel spins", "energy_meV_per_magnetic_atom": 0}, {"order": "spins opposed in none of the Mn–Mn pairs at 4.13 Å, none at 6.65 Å and all at 9.10 Å", "energy_meV_per_magnetic_atom": 3.4}, {"order": "spins opposed in none of the Mn–Mn pairs at 4.13 Å, half at 6.65 Å and none at 9.10 Å", "energy_meV_per_magnetic_atom": 6.1}]}, "structure": {"cell": {"a": 4.165, "b": 17.641, "c": 12.661}, "sites": [["Ba", "4a", 0, 0.1226, 0], ["Ba", "4a", 0, 0.1282, 0.3543], ["Y", "4a", 0, 0.1974, 0.6644], ["Mn", "4a", 0, 0.4459, 0.2566], ["S", "4a", 0, 0.0326, 0.6814], ["S", "4a", 0, 0.3078, 0.0262], ["S", "4a", 0, 0.3172, 0.3136], ["S", "4a", 0, 0.3448, 0.6761], ["S", "4a", 0, 0.5005, 0.4137]], "relaxed_in": "r²SCAN+rVV10", "starting_structure": "a calculated one from the Alexandria database"}, "ground_state": {"method": "r²SCAN+rVV10", "program": "dft", "energy_above_hull_meV_per_atom": 57}, "notes_on_the_results": {"notes": ["By their coarse meshes of k-points, the list's energies can be several meV off.", "Spins are opposed in all of the Mn–Mn pairs at 4.16 Å. The spins form alternating (112) layers, 3.4 Å apart.", "This is the lowest state found from ten collinear starts. The list's distances and energies, per Mn, are from rougher runs with fewer k-points, on the structure relaxed from parallel spins. With the two compared states relaxed and with the full k-points, this state lies 25 meV per Mn below parallel spins. The list leaves out further states, from +8.3 up.", "This order ends lower than in the list, after a relaxation that shifts atoms by up to 0.10 Å.", "Calculated moments can open a gap as narrow as this crystal's in one that is really a metal, as r²SCAN's do in TaSe₂, though a real gap may also be wider."]}}